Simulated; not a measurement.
{"formula": "La2NiSi3", "space_group": "Fmmm", "property": "relaxed structure and formation energy", "method": {"name": "r²SCAN", "program": "dft", "known_error": "On alloys and other crystals with few anions or none in our tests, it missed measured formation enthalpies by 0.05 eV per atom and volumes by 1.5% on average. Its competing phases and elements may have used one too. Put on one zero, their energies agreed within 0.13 meV per atom in nine of ten, but about one magnetic run in fifty ended in another state."}, "notes": ["A learned potential took the relaxation's first steps, and DFT finished it. No distortion of lower symmetry was looked for, except any that an order of spins or orbitals brings, so the crystal may be unstable against one.", "The hull is built from a list of measured and predicted phases of these elements, in the same method. Most of those were relaxed by a learned potential and then loosely by DFT, which in a few left the potential's cell as it was.", "In our tests the cohesive energies of 22 transition metals missed by 0.4 eV per atom on average, and a compound carries its elements' errors in proportion.", "The states at the Fermi level are averaged over about 0.1 eV.", "A label such as La1 counts that element's sites, in the structure's order.", "The formation energy is relative to double hcp La, ferromagnetic fcc Ni and diamond Si."], "structure": {"cell": {"a": 8.128, "b": 8.872, "c": 14.06}, "sites": [["La", "8f", 0.25, 0.25, 0.25], ["La", "8h", 0, 0.2464, 0], ["Ni", "8i", 0, 0, 0.3333], ["Si", "8i", 0, 0, 0.1712], ["Si", "16n", 0.2423, 0, 0.4144]], "relaxed_in": "r²SCAN", "before_relaxation": {"source": "a calculated one from the Alexandria database", "space_group": "Fmmm", "cell": {"a": 8.152, "b": 8.794, "c": 14.113}, "sites": [["La", "8f", 0.25, 0.25, 0.25], ["La", "8h", 0, 0.2464, 0], ["Ni", "8i", 0, 0, 0.3329], ["Si", "8i", 0, 0, 0.1702], ["Si", "16n", 0.2434, 0, 0.4148]]}}, "values": {"formation_energy_eV_per_atom": -0.87, "energy_above_hull_meV_per_atom": 6, "cohesive_energy_eV_per_atom": 5.29, "band_gap_eV": 0.0, "states_at_fermi_level_per_eV_per_atom": 0.66, "unenhanced_sommerfeld_coefficient_mJ_per_K2_per_mol_of_atoms": 1.55, "density_g_per_cm3": 5.51, "volume_Å3_per_atom": 21.12, "magnetic_order": "none", "dimensions_of_bonding": 3, "is_polar": false, "nearest_neighbours_Å": {"Ni–Si": 2.28, "La–Si": 3.2}, "neighbours": {"La1": "8 Si (4 at 3.20 and 4 at 3.21 Å) and 4 Ni at 3.23 Å", "La2": "10 Si (4 at 3.22, 2 at 3.25 and 4 at 3.26 Å) and 2 Ni at 3.25 Å", "Ni": "3 Si at 2.28 Å and 6 La (4 at 3.23 and 2 at 3.25 Å)", "Si1": "1 Ni at 2.28 Å, 2 Si at 2.42 Å and 6 La (4 at 3.21 and 2 at 3.25 Å)", "Si2": "1 Ni at 2.28 Å, 2 Si at 2.41 and 2.42 Å and 6 La (2 at 3.20, 2 at 3.22 and 2 at 3.26 Å)"}, "lowest_mixture_of_other_formulas": [{"formula": "LaNiSi2", "space_group": "Cmcm", "share_of_atoms": 0.667, "formation_energy_eV_per_atom": -0.832, "structure_is_from": "the Materials Project"}, {"formula": "LaSi", "space_group": "Cmcm", "share_of_atoms": 0.333, "formation_energy_eV_per_atom": -0.809, "structure_is_from": "the Materials Project"}], "energy_above_that_mixture_meV_per_atom": -46}, "notes_on_the_results": {"notes": ["The crystal lies 6 meV per atom above another structure of this formula, one built by analogy with a form of La₂RhSi₃, in space group P6/mmm. That structure has a formation energy of −0.876 eV per atom and 21.1 Å³ per atom, and is listed with 12 atoms in its primitive cell. On its own mesh of k-points, that structure's gap is zero in r²SCAN.", "The relaxed crystal is itself among the listed phases, one from Alexandria.", "No lower state came from starting with parallel or opposed spins."]}, "run_times": {"relaxation_and_ground_state": ["The learned potential PET-OMat, first guess at the structure, which DFT may not use (12 atoms): 9 s on 4 vCPUs (AMD EPYC).", "r²SCAN single point, 7 runs (12 atoms): from 11 s (147 k-points, light settings) to 42 s (147 k-points, spin-polarised, light settings) on 4 vCPUs (AMD EPYC), summing to 2.9 min.", "r²SCAN single point, 5 runs: from 13 s (12 atoms, 360 k-points) to 30 s (24 atoms, 72 k-points, spin-polarised, light settings) on 16 vCPUs (AMD EPYC), summing to 1.7 min.", "r²SCAN relaxation (12 atoms, 189 k-points, 5 steps): 14 s on 16 vCPUs (AMD EPYC).", "r²SCAN single point with band energies (12 atoms, 192 k-points, bands at 160 k-points): 16 s on 16 vCPUs (AMD EPYC).", "Together these used 47 vCPU-minutes."]}}